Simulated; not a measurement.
{"conductor": "Ir (fcc)", "space_group": "Fm-3m (225)", "shape": "a free-standing wire along [100]", "atoms_in_the_bare_cut's_repeat": "Ir4", "nominal_diameter_nm_at_r²SCAN's_lattice": 0.43, "series": ["The wires of Ir (fcc) along [100]"], "about": "The ballistic conductance counts the channels that are open along the current, with the atoms at rest. It's the most that this perfect periodic structure could pass, with ideal contacts, and isn't a resistivity: a real line conducts far less once it's longer than a mean free path, and roughness can scatter its surface's states most.", "method": "Plane-wave PAW DFT in VASP, in r²SCAN, PBEsol and RPBE, at 450 eV, with the datasets Ir, about 11 Å of vacuum and no dipole correction. The structure is r²SCAN's, and in PBEsol and RPBE it's scaled evenly to that method's own bulk volume, without being relaxed again. The self-consistent run, which gives the work function, has a Gaussian smearing of 0.06 eV, and k-points that span 150 Å or more. In its fixed potential we took the bands and their slopes at 69 k-points in r²SCAN, on a mesh that is 5 times as fine near the Fermi level. Our own script then continued each level linearly across its cell of that mesh, found the chemical potential at 300 K, and averaged the number of open channels over the electrons' energies. The bulk's values are calculated likewise, along the same direction. The nominal diameter and cross-section are those of a cylinder that holds the conductor's atoms at the bulk's mean volume for an atom. The excess energy is at 0 K, over as much of the bulk crystal as its atoms make. 1 fΩ m² is 10⁻¹⁵ Ω m², and one quantum is 77.5 µS.", "structure_found_by": "Of the round cuts of about this diameter through the crystal, we took the one that breaks the fewest bonds for its girth, by a count of bonds and not by DFT. It keeps r²SCAN's bulk lattice along its axis, in the shortest repeat. PBEsol relaxed all its atoms, both as cut and from a shaken start with no symmetry. The shaken one ended 0.278 eV lower, and r²SCAN then relaxed that. Longer repeats and other packings weren't searched, so it needn't be the lowest form, and a real wire might reconstruct or break up. r²SCAN's relaxation has 0.1 eV of smearing, and k-points that span 40 Å or more. With those it also tried a start with parallel moments and one with mixed signs, and larger moments where a start didn't settle. The cell is 0.197 eV lower with moments, so it was relaxed again with them. r²SCAN's final run at that structure had a largest moment of 0.06 μB and a conductance along [100] of 1.35 per fΩ m². It started from the relaxation's moments on the atoms, which needn't restart the relaxation's state. Another start ended 199 meV lower, with a largest moment of 1.17 μB and a conductance along [100] of 1.56 per fΩ m². We then relaxed it once more, from that other start, with the final run's settings, and with each stage taking the last one's density. It then lay 404 meV below the first of those two states. The results are all at this last structure, where the other methods start from its moments, and take a start from larger ones only if it ends over 3 meV lower. Another magnetic order may be lower still.", "tests": "Our sums gave free electrons' exact conductance within 1% in one, two and three dimensions, but they can miscount at a node or a small gap, usually upwards, unless the mesh there is very fine. Several metals' bulk conductances are within about 1% of those that a second code, our DFT code, gave by another method, and CoSi's and CuAl2's within 3%. A finer mesh moved most tested bulks' by at most about 1%. In six wires, of Cu, Ru, Mo, NiAl, CoSi and NbAs, a cutoff of 600 eV, 5 Å more vacuum or denser k-points in the self-consistent run moved r²SCAN's conductance by at most 1.3%, its excess energy by 0.2% and its work function by 0.09 eV (2%). Two other settings matter more. ", "lab_check": "The conductance hasn't been checked against measurements. The work functions missed our check, on 24 clean faces of ten elements, in films of 1.5 nm or more, against Derry, Kern and Worth's recommended values (as arXiv:1902.07811 quotes them). On average r²SCAN's were 0.28 eV (5.9%) off, PBEsol's 0.20 eV (4.2%) and RPBE's 0.41 eV (8.7%), mostly too low, where our mark was 5%. Their changes between faces were 38 to 43% off, against a mark of 35%, though about 89% had the right sign.", "doubts": ["Some of these results are doubtful; see the notes after them."], "results": {"r²SCAN": {"ballistic_conductance_along": {"[100]": {"in_quanta_of_2e2_over_h": 2.99, "per_area_of_the_cross_section_per_fOhm_m2": 1.56, "the_bulk's_per_fOhm_m2": 2.02, "over_the_bulk's": 0.772, "quanta_with_the_chemical_potential_shifted_by_eV": {"-0.2": 2.69, "-0.1": 2.98, "+0.1": 2.98, "+0.2": 2.93}, "percent_in_the_up_spin": 34, "conductivity_over_the_bulk's_if_all_states_had_one_lifetime": 0.503}}, "density_of_states_at_the_chemical_potential_per_eV_and_atom_of_the_conductor": 0.793, "the_bulk's_density_of_states": 0.876, "work_function_eV": 4.9, "excess_energy_eV_per_atom": 2.822, "excess_energy_per_nominal_surface_J_m2": 3.44, "moments_in_the_atoms'_spheres_muB": {"least": 1.13, "most": 1.13, "sum": 4.52}}, "PBEsol": {"lengths_scaled_by": 0.9951, "ballistic_conductance_along": {"[100]": {"in_quanta_of_2e2_over_h": 3.78, "per_area_of_the_cross_section_per_fOhm_m2": 1.99, "the_bulk's_per_fOhm_m2": 2.06, "over_the_bulk's": 0.967, "quanta_with_the_chemical_potential_shifted_by_eV": {"-0.2": 3.18, "-0.1": 3.33, "+0.1": 3.44, "+0.2": 3.37}, "percent_in_the_up_spin": 36, "conductivity_over_the_bulk's_if_all_states_had_one_lifetime": 0.431}}, "density_of_states_at_the_chemical_potential_per_eV_and_atom_of_the_conductor": 2.11, "the_bulk's_density_of_states": 0.895, "work_function_eV": 4.96, "excess_energy_eV_per_atom": 3.131, "excess_energy_per_nominal_surface_J_m2": 3.85, "moments_in_the_atoms'_spheres_muB": {"least": 0.84, "most": 0.84, "sum": 3.36}}, "RPBE": {"lengths_scaled_by": 1.0091, "ballistic_conductance_along": {"[100]": {"in_quanta_of_2e2_over_h": 2.78, "per_area_of_the_cross_section_per_fOhm_m2": 1.43, "the_bulk's_per_fOhm_m2": 2.01, "over_the_bulk's": 0.71, "quanta_with_the_chemical_potential_shifted_by_eV": {"-0.2": 3.41, "-0.1": 3.11, "+0.1": 3.4, "+0.2": 3.34}, "percent_in_the_up_spin": 36, "conductivity_over_the_bulk's_if_all_states_had_one_lifetime": 0.329}}, "density_of_states_at_the_chemical_potential_per_eV_and_atom_of_the_conductor": 1.46, "the_bulk's_density_of_states": 0.967, "work_function_eV": 4.74, "excess_energy_eV_per_atom": 2.463, "excess_energy_per_nominal_surface_J_m2": 2.95, "moments_in_the_atoms'_spheres_muB": {"least": 1.01, "most": 1.01, "sum": 4.04}}, "PBEsol+SOC": {"no_result": "It's magnetic in PBEsol, and we added spin–orbit coupling only where there are no moments."}}, "agreement_on_the_conductance_per_area": {"[100]": {"range_across_methods_as_percent_of_their_mean": 34, "it_is": "below the bulk's in every method"}}, "inside_the_wire": {"about": "In r²SCAN. The shares of the conductance along [100] weigh each state by its projections on the atoms' spheres, which favour d orbitals.", "a_bond_joins_atoms_of_the_ideal_cut_within_A": 3.27, "percent_of_the_bulk's_bonds_lost": 58, "mean_change_in_a_bond's_length_percent": -3.6, "widest_distance_across_between_nuclei_A": 2.6, "percent_of_atoms_that_lost_a_bond": 100, "percent_of_the_conductance_on_those": 100}, "structure_in_r²SCAN": {"repeat_A": [[3.8524, 0.0, 0.0]], "currents'_directions": {"[100]": [1.0, 0.0, 0.0]}, "atoms_A": [["Ir", 0.026, 2.176, 5.607], ["Ir", 1.951, 3.767, 7.122], ["Ir", 1.952, 3.107, 4.629], ["Ir", 0.025, 4.698, 6.144]], "their_moments_muB": [1.13, 1.13, 1.13, 1.13]}, "notes_on_the_results": {"doubts": ["It has moments in r²SCAN, unlike the bulk in these runs. r²SCAN tends to overestimate a metal's moments, so they may be too large or spurious.", "In r²SCAN two starts ended in different states of the spins, and this is the lowest that we found.", "In r²SCAN a start from larger moments didn't settle or gave no result."]}, "run_times": ["r²SCAN relaxation of a bulk crystal, in VASP, 2 runs (1 atoms): 13 to 29 s each on 16 vCPUs (AMD EPYC).", "r²SCAN bands of a bulk crystal, in VASP (1 atoms): 200 s on 16 vCPUs (AMD EPYC).", "PBEsol relaxation of a bulk crystal, in VASP, 2 runs (1 atoms): 6 to 26 s each on 16 vCPUs (AMD EPYC).", "PBEsol bands of a bulk crystal, in VASP (1 atoms): 95 s on 16 vCPUs (AMD EPYC).", "RPBE relaxation of a bulk crystal, in VASP, 2 runs (1 atoms): 7 to 15 s each on 16 vCPUs (AMD EPYC).", "RPBE bands of a bulk crystal, in VASP (1 atoms): 379 s on 16 vCPUs (AMD EPYC).", "PBEsol bands with spin–orbit coupling of a bulk crystal, in VASP (1 atoms): 740 s on 16 vCPUs (AMD EPYC).", "PBEsol relaxation of a wire, in VASP, 2 runs (4 atoms): 36 to 107 s each on 16 vCPUs (AMD EPYC, Intel Xeon).", "r²SCAN relaxation of a wire, in VASP, 2 runs (4 atoms): 136 to 191 s each on 16 vCPUs (AMD EPYC).", "r²SCAN single point of a wire, in VASP, 6 runs (4 atoms): 138 to 1,525 s each on 16 vCPUs (AMD EPYC, Intel Xeon).", "r²SCAN bands of a wire, in VASP, 2 runs (4 atoms): 654 to 899 s each on 16 vCPUs (Intel Xeon).", "r²SCAN single point of a bulk crystal, in VASP (1 atoms): 93 s on 16 vCPUs (Intel Xeon).", "PBEsol bands of a wire, in VASP, 3 runs (4 atoms): 194 to 364 s each on 16 vCPUs (AMD EPYC, Intel Xeon).", "PBEsol single point of a wire, in VASP, 4 runs (4 atoms): 58 to 242 s each on 16 vCPUs (AMD EPYC, Intel Xeon).", "PBEsol single point of a bulk crystal, in VASP (1 atoms): 45 s on 16 vCPUs (AMD EPYC).", "RPBE bands of a wire, in VASP, 3 runs (4 atoms): 265 to 467 s each on 16 vCPUs (AMD EPYC, Intel Xeon).", "RPBE single point of a wire, in VASP, 4 runs (4 atoms): 65 to 189 s each on 16 vCPUs (AMD EPYC, Intel Xeon).", "RPBE single point of a bulk crystal, in VASP (1 atoms): 35 s on 16 vCPUs (AMD EPYC).", "r²SCAN relaxation and then bands of a wire, in VASP (4 atoms): 1,009 s on 16 vCPUs (Intel Xeon)."]}